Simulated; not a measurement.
{"property": "adsorption energy", "adsorbate": "SiH2", "adsorbate_name": "silylene", "adsorbate_formula": "H2Si", "surface": "bare monoclinic ZrO₂(-111)", "series": ["Adsorption of SiHx on bare monoclinic ZrO₂(-111), changing the number of H", "Adsorption of SiH2 on bare oxides, changing the oxide"], "definition": "The energy of the slab with one adsorbate, less those of the relaxed clean slab and the free adsorbate, so that a negative one means binding. It has no zero-point, thermal or spin–orbit term.", "method": "Plane-wave PAW DFT, with a dipole correction and Gaussian smearing of 0.01 eV, extrapolated to none. r²SCAN+rVV10 relaxed the slabs at a cutoff of 570 eV with the Γ point. rev-vdW-DF2, RPBE-D3, HSE06-D3 and ωB97M-V are self-consistent single points on those structures, at 510 eV (570 for ωB97M-V). D3 is the dftd3 library's, with zero damping for RPBE and Becke–Johnson damping for HSE06. The free adsorbate is in a box, at Γ. The DFT code's cutoffs are the middle of a smooth edge, and its single points have its search for lower electronic states. The slab's runs have no spin, and that with the adsorbate was tested for a magnetic state.", "slab": "The slab was cut from the bulk crystal, with 3 trilayers, of which the lowest is held. Its back is bare and relaxed. Its cell has 72 O and 36 Zr, and one adsorbate on one side, which is 0.75 per nm².", "search": "The learned potential PET-MAD with D3 proposed poses from 80 starts and 24 further moves. DFT took a few steps in 4 trials, and went on to relax 3. The search was for the whole molecule, and didn't look for its reactions, whose products may lie much lower. Whichever whole structure was lowest was relaxed further, with a tolerance of 0.005 eV/Å. DFT also started from the structure that was found for SiCl2 on the same slab, with H in place of Cl. Starts were put in contact, so a barrier may lie between the gas and a structure here.", "known_errors": "Against 25 measured energies of small molecules on bare MgO, TiO₂ and ZnO, r²SCAN+rVV10 passed our check. It missed them by 0.12 eV on average (20% of their mean), always binding too strongly, and changes between like cases by 0.08 eV (23%). The other methods' errors in the energies were 9% in rev-vdW-DF2, 17% in RPBE-D3, 24% in HSE06-D3 and 19% in ωB97M-V. None of those adsorbates had Si, so this case counts as unchecked. In 76 adsorptions of molecules on silicon and, less often, its oxide and nitride, mostly weak ones, the mean differences from our values corrected to CCSD(T) were 8% (0.05 eV) for r²SCAN+rVV10, 10% for rev-vdW-DF2, 12% for ωB97M-V, 15% for RPBE-D3 and 17% for HSE06-D3. In 70 random cases, two searches that were at least as thorough as this one differed by over 0.05 eV in five (by up to 1.2 eV, or about 50%), and in a sixth only one of them found a minimum with the molecule whole. So a lower structure is missed in a few per cent or more. In 25 cases, 1.3 to 2 times the area moved the energy by 0.02 eV on average (1%), and 0.19 at most. In 27 cases on nine crystalline faces, a slab half as thick again moved it by 0.01 eV on average (1%) and 0.08 at most, but on rutile TiO₂(110) the thickness moved it by up to 0.3 eV (12%).", "adsorption_energy_eV": {"r²SCAN+rVV10": -2.81, "rev-vdW-DF2": -2.52, "RPBE-D3": -2.35, "HSE06-D3": -2.86, "ωB97M-V": -2.65}, "agreement": "The 5 functionals agree on the sign. They span 0.51 eV, or 18% of r²SCAN+rVV10's value.", "in_r²SCAN+rVV10": {"geometry": {"about": "A bond here is a distance within 0.4 Å of the sum of two covalent radii, or 0.3 Å with H.", "binding": "Its Si is bonded to 1 O of the surface; 2 of its H are each bonded to 1 Zr of the surface.", "bonds_to_the_surface": {"adsorbate Si (which had bonds to 2 H) to surface O (which had bonds to 2 Zr)": {"ang": [1.71], "bond_index_ICOBI": [0.74]}, "adsorbate H (which had bonds to 1 Si) to surface Zr (which had bonds to 6 O)": {"ang": [2.19, 2.22], "bond_index_ICOBI": [0.21, 0.19]}}, "height_of_its_lowest_Si_over_the_outermost_O_ang": 1.39, "its_most_changed_bonds_free_and_adsorbed_ang": {"Si–H": [[1.523, 1.65], [1.523, 1.61]]}, "angles_free_and_adsorbed_deg": {"at its bonded Si": [[90.8], [93.2]]}, "largest_move_in_the_slab_but_for_H_ang": {"O": 0.47}, "shortest_distance_to_its_periodic_images_ang": 9.78}, "parts_of_the_energy_eV": {"straining_the_slab": 0.92, "straining_the_adsorbate": 0.16, "joining_the_two_in_those_shapes": -3.89}, "rVV10's_term_within_the_whole_eV": -0.21, "bader_charges_e": {"net_on_the_adsorbate's_atoms": 0.21, "at_its_closest_bonds_before_and_after": {"adsorbate Si (which had bonds to 2 H)": [1.39, 1.57], "surface O (which had bonds to 2 Zr)": [-1.21, -1.5], "adsorbate H (which had bonds to 1 Si)": [-0.7, -0.68], "surface Zr (which had bonds to 6 O)": [2.65, 2.62]}}, "dipole_of_the_free_adsorbate_debye": 0.19, "shift_of_the_vacuum_level_on_adsorption_eV": 0.34, "vibrations": {"about": "Harmonic and unscaled. The slab is fixed but for atoms bonded to the adsorbate (unless 6.5 or more times as heavy as their partner), so some modes are partly the slab's. The zero-point change is with all of it fixed. The adsorbed list has only modes with over 12% of their kinetic energy on the adsorbate, so it may lack the Si–O stretching against the surface, in which mostly the slab's lighter atom moves. Modes against the surface are rough, and those under 100 cm⁻¹ aren't listed.", "free_per_cm": [2041, 2038, 1010], "adsorbed_per_cm": [1661, 1505, 1038, 931, 818, 771, 572, 317, 270, 170, 151], "change_of_zero_point_energy_on_adsorption_eV": 0.14}, "other_relaxed_structures": [{"binding": "Its Si is bonded to 2 O of the surface; 1 of its H is bonded to 1 Zr of the surface. Within the slab 1 Zr–O bond opened.", "closest_bonds": ["adsorbate Si (which had bonds to 2 H) to surface O (which had bonds to 3 Zr), 1.62 Å", "adsorbate Si (which had bonds to 2 H) to surface O (which had bonds to 2 Zr), 1.65 Å"], "energy_from_the_same_zero_eV": -2.26}, {"binding": "Its Si is bonded to 2 O of the surface.", "closest_bonds": ["adsorbate Si (which had bonds to 2 H) to surface O (which had bonds to 2 Zr), 1.65 Å", "adsorbate Si (which had bonds to 2 H) to surface O (which had bonds to 3 Zr), 1.67 Å"], "energy_from_the_same_zero_eV": -2.01}], "structure": {"about": "In Å, from the slab's nearest atom, with z along the outward normal.", "cell_ang": [[11.97, 0.0, 0.0], [-4.981, 11.115, 0.0], [0.0, 0.0, 26.0]], "adsorbate": ["Si 0.25 0.98 1.38", "H -1.22 1.59 1.12", "H 1.00 2.24 0.62"], "nearest_atoms_of_the_slab": ["O 0.00 0.00 0.00", "Zr 1.49 3.00 -1.36", "Zr -1.76 0.88 -0.91", "O -0.54 2.43 -1.39", "O -2.87 2.77 -0.48", "O 3.46 2.60 -0.60", "O 1.94 1.01 -1.97", "O 0.37 4.78 -1.01", "O -2.92 -1.07 -0.52", "Zr -1.67 4.27 -1.22", "Zr 0.99 -0.97 -1.57", "O 2.80 -1.00 -0.49", "Zr 4.01 0.57 -1.17"]}}, "orbital_levels_from_the_vacuum_eV": {"about": "A thin slab's edges differ from a thick crystal's, and may be those of either face. An empty level within 1.2 eV of the vacuum is left out.", "r²SCAN+rVV10": {"clean_slab_over_the_whole_zone": {"highest_filled": -6.85, "lowest_empty": -2.74}, "free_adsorbate": {"highest_filled": -6.02, "lowest_empty": -3.78}, "with_the_adsorbate_on_the_mesh": {"highest_filled": -5.38, "lowest_empty": -3.05, "shares_of_those_on_the_adsorbate": [0.78, 0.01]}}, "HSE06": {"clean_slab_over_the_whole_zone": {"highest_filled": -7.54, "lowest_empty": -2.34}, "free_adsorbate": {"highest_filled": -6.49, "lowest_empty": -3.48}, "with_the_adsorbate_on_the_mesh": {"highest_filled": -5.75, "lowest_empty": -2.66, "shares_of_those_on_the_adsorbate": [0.8, 0.01]}}}, "runs_below": "They are those on the slab with its adsorbate, and any that ran out of memory. The references' had like inputs, and are left out with their warnings. The first steps were stopped after six on purpose, which the DFT code can call a failure.", "run_times": ["search for poses with the learned potential PET-MAD-S 1.6.0 and D3 (111 atoms): 697 s on 16 vCPUs (AMD EPYC).", "r²SCAN+rVV10 first steps from several poses in the DFT code (111 atoms): 740 s on 8 vCPUs (Intel Xeon).", "r²SCAN+rVV10 relaxation, 5 runs (111 atoms): 86 to 388 s each on 8 vCPUs (AMD EPYC, AMD EPYC 9755, Intel Xeon).", "r²SCAN+rVV10 forces at displaced structures, for vibrations, in the DFT code (111 atoms): 1,377 s on 8 vCPUs (AMD EPYC 9755).", "r²SCAN+rVV10 single point, 4 runs (111 atoms): 328 to 641 s each on 8 vCPUs (AMD EPYC, AMD EPYC 9755, Intel Xeon).", "rev-vdW-DF2 and RPBE single points (111 atoms): 60 s on 8 vCPUs (AMD EPYC 9755).", "HSE06 single point (111 atoms): 609 s on 8 vCPUs (AMD EPYC 9755).", "ωB97M-V single point (111 atoms): 2,449 s on 8 vCPUs (AMD EPYC 9755)."]}